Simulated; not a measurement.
{"formula": "BaMgTe2", "space_group": "Pnma", "property": "point defect", "of": {"defect": "Mg on Ba's site"}, "method": {"name": "r²SCAN+rVV10 supercell at one k-point, searched from several starting structures in PBEsol, corrected for its size, and set against HSE06's band edges", "program": "VASP 6.6.1, with our DFT code for the band edges and the permittivity, and pydefect 0.10.1 for the correction"}, "notes": ["Charges from +2 to −2 were calculated, in a supercell of 64 atoms whose images lie 12.2 Å apart. There, at one mean-value k-point, away from Γ, VASP relaxed 16 defect structures with PBEsol, and then, with r²SCAN+rVV10, the best at each charge that the defect held. A relaxation stops, often at its first step in the second functional, once it is predicted to gain under 4 meV more in the first or 8 meV in the second, and that gain is counted. One that runs out of steps may have up to 50 meV left. The size correction (after Kumagai and Oba) uses a static permittivity of 11 to 25 by axis.", "An electron that might trap itself beside it wasn't sought. Only the nearest neighbours are listed, so longer bonds may be left out.", "The remaining notes are on the crystal's structure and ground state.", "The gap in r²SCAN+rVV10 is typically 20 to 30% too narrow, by our tests.", "With spin–orbit coupling a gap in r²SCAN+rVV10 is usually too narrow, so it needn't be nearer the real one than the gap without."], "caution": "Some of these results are doubtful; see the notes after them.", "structure": {"cell": {"a": 8.009, "b": 4.632, "c": 14.987}, "sites": [["Ba", "4c", 0.1248, 0.25, 0.1408], ["Mg", "4c", 0.4112, 0.25, 0.8927], ["Te", "4c", 0.1259, 0.25, 0.7535], ["Te", "4c", 0.2201, 0.25, 0.4765]], "relaxed_in": "r²SCAN+rVV10", "starting_structure": "a calculated one from the Alexandria database"}, "values": {"host_band_gap_eV": 1.95, "stable_charges": [0], "transition_levels": [], "formation_energy_with_fermi_level_at_valence_band_top_eV": {"0": 0.58}, "formation_energy_with_fermi_level_in_mid_gap_eV": 0.58, "growth_for_these_energies": {"favours_the_defect": "most", "chemical_potentials_from_elements_at_0_K_eV": {"Mg": 0.0, "Ba": -2.19}, "in_equilibrium_with": ["the phases into which the crystal would decompose, in its place", "solid MgTe from the Materials Project", "solid Ba₂MgTe₃ from Alexandria"]}}, "ground_state": {"method": "r²SCAN+rVV10", "program": "our DFT code", "energy_above_hull_meV_per_atom": 37, "magnetic_order": "none"}, "notes_on_the_results": {"notes": ["Aligned by the mean electrostatic potential, HSE06's valence-band top lies 0.27 eV below r²SCAN+rVV10's, and its conduction-band bottom 0.14 eV above r²SCAN+rVV10's, whose gap is 1.55 eV with the supercell's settings. These values leave out spin–orbit coupling, which narrows the ground state's gap by 0.12 eV. Unless it is said below, a deep level stays put while those edges move, so its depth changes by that edge's shift.", "At a charge of 0, it has 5 Te at 2.90 to 3.18 Å and 2 Mg at 3.37 Å, where Ba had 7 Te at 3.45 to 3.69 Å (of which 3 Te are now 4.94 to 5.01 Å away), and lies 1.8 Å off the site. At a charge of +1 the defect has the localised hole. It is shared by two Te, which close from 3.91 to 3.68 Å and hold 32% and 27% of its orbital.", "These energies put the crystal 37 meV per atom above its competing phases of other formulas, so it is taken as level with them, which narrows the chemical potentials' range or fixes them.", "The following capture's numbers are only for information, and aren't settled, since the energy of one of its two charges isn't. At a charge of +1 the defect can capture an electron from the conduction-band bottom, which frees 1.59 eV. The atoms then move, by 5.4 amu^½ Å in mass-weighted distance, and give 0.57 eV to phonons, so the emission peaks at 1.02 eV. Of that relaxation, 0.15 eV is the correction for the cell's size, mostly for the ions' polarisation beyond it. The motion and its forces are only those within the cell. By the forces that set off that motion, the phonons' mean energy is 20 meV, and so the Huang–Rhys factor is 29. That makes the band 0.25 eV wide at half its height in the cold, and 0.41 eV at 300 K. The two states' parabolas cross 0.46 eV up, which is the classical barrier to capture without light. Any error in HSE06's gap passes into these energies.", "These further numbers aren't settled. A state at a charge of +2 isn't counted, since this method can't put a further, loosely held hole on the same footing as the trapped first one. If it is counted, then by r²SCAN+rVV10's own states, at +2, +1 and 0, without the trapped one, (+2/0) lies 0.19 eV above the valence-band top.", "A hole traps itself beside it by 0.36 eV, and in the perfect crystal by 0.23 eV, so the defect hardly binds it, and the energy and levels at a charge of +1 aren't counted.", "These numbers aren't settled, and are only for information. With the Fermi level at the valence-band top, the formation energy came out at 0.22 eV at a charge of +1. A localised carrier's energy is from an orbital of the distorted cell without it, and moves with its band edge from r²SCAN to HSE06. Counted from the valence-band top, the runs put the level (+1/0) at 0.36 eV."], "on_the_method": {"known_error": "This sort of defect wasn't checked systematically, but donors' levels deeper than 0.1 eV were 0.4 eV from measured ones on average, and anion vacancies' 0.6 eV; formation energies were 0.5 eV off for Schottky and Frenkel pairs, nearly all in halides, and a like calculation of neutral oxygen vacancies was 0.8 eV off."}}, "run_times": {"this_property": ["Our DFT code, r²SCAN single point, 2 runs (16 atoms): 25 s (24 k-points) and 34 s (72 k-points) on 4 vCPUs (Intel Xeon).", "Our DFT code, r²SCAN single point with band energies (16 atoms, 24 k-points, bands at 86 k-points): 40 s on 4 vCPUs (Intel Xeon 6975P-C).", "Our DFT code, r²SCAN single point with band energies (16 atoms, 24 k-points, bands at 7 k-points): 5 s on 16 vCPUs (AMD EPYC).", "Our DFT code, HSE06 single point (16 atoms, 30 k-points): 90 s on 32 vCPUs (AMD EPYC).", "Our DFT code, r²SCAN single point with band energies (16 atoms, 32 k-points, bands at 4 k-points): 21 s on 4 vCPUs (AMD EPYC).", "Our DFT code, r²SCAN DFPT Γ-point phonons, permittivity and Born charges with their ground state (16 atoms, 30 k-points, further k-points of its own for the field's response): 86 s on 16 vCPUs (AMD EPYC).", "pydefect, finite-size charge corrections, 20 runs: 2 to 6 s each on 4 vCPUs, summing to 64 s.", "Its runs, timed or not, include those on the perfect crystal, and any on an element, but not those behind its hull of competing phases."]}}